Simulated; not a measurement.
{"formula": "Ba2Sr6Ca3", "space_group": "R-3m", "property": "electric field gradients and quadrupole couplings", "method": {"name": "r²SCAN", "program": "dft", "known_error": "In our tests on 74 crystals, none a known magnet or with a U, 83 quadrupole couplings lay typically 10% from the measured ones, but small ones can be far off, and in four salts with nearly degenerate d orbitals Fe's Mössbauer splittings were mostly 1.6 to 3 times too large."}, "notes": ["The gradients are for atoms at rest. Vzz is the tensor's principal value of largest size. A coupling is the size of eQVzz/h, for the isotope's tabulated quadrupole moment Q (Stone, IAEA, INDC(NDS)-0833, 2021). A site's number counts its element's sites in the structure's order."], "caution": "Some of these results are doubtful; see the notes after them.", "structure": {"cell": {"a": 4.263, "c": 114.671}, "sites": [["Ba", "6c", 0, 0, 0.453], ["Sr", "6c", 0, 0, 0.0874], ["Sr", "6c", 0, 0, 0.1819], ["Sr", "6c", 0, 0, 0.3624], ["Ca", "3a", 0, 0, 0], ["Ca", "6c", 0, 0, 0.2753]], "relaxed_in": "r²SCAN", "starting_structure": "a calculated one from the Alexandria database"}, "values": {"sites": {"Ba": {"Vzz_1e21_V_per_m2": -4.14, "asymmetry": 0.0, "Vzz_axis": "along c", "isotope": "137Ba", "quadrupole_coupling_size_MHz": 23.6, "highest_NQR_line_MHz": 11.8}, "Sr1": {"Vzz_1e21_V_per_m2": -0.66, "asymmetry": 0.0, "isotope": "87Sr", "quadrupole_coupling_size_MHz": 4.84, "highest_NQR_line_MHz": 0.807}, "Sr2": {"Vzz_1e21_V_per_m2": -0.84, "asymmetry": 0.0, "isotope": "87Sr", "quadrupole_coupling_size_MHz": 6.16, "highest_NQR_line_MHz": 1.03}, "Sr3": {"Vzz_1e21_V_per_m2": 1.02, "asymmetry": 0.0, "isotope": "87Sr", "quadrupole_coupling_size_MHz": 7.49, "highest_NQR_line_MHz": 1.25}, "Ca1": {"Vzz_1e21_V_per_m2": 0.71, "asymmetry": 0.0, "isotope": "43Ca", "quadrupole_coupling_size_MHz": 0.701, "highest_NQR_line_MHz": 0.15}, "Ca2": {"Vzz_1e21_V_per_m2": -0.08, "asymmetry": 0.0, "isotope": "43Ca", "quadrupole_coupling_size_MHz": 0.074, "highest_NQR_line_MHz": 0.016}}}, "ground_state": {"method": "r²SCAN", "program": "dft", "energy_above_hull_meV_per_atom": 27, "magnetic_order": "antiferromagnetic"}, "notes_on_the_results": {"notes": ["The run for the nuclei lost most of the crystal's weak moments, so its values aren't those of the magnetic state.", "At Sr1, Sr2, Sr3, Ca1 and Ca2, a coarser mesh of k-points may change the gradient by up to a quarter, or by 0.04 × 10²¹ V/m² where it is small.", "The remaining notes are on the crystal's structure and ground state.", "DFT often gives a metal weak moments that the real one lacks, so this one's may not be real."]}, "run_times": {"this_property": ["r²SCAN single point with electric field gradients, 2 runs (22 atoms, spin-polarised): 38 min (256 k-points) and 39 min (169 k-points) on 16 vCPUs (AMD EPYC)."]}}